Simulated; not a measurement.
{"formula": "KNiBr3", "space_group": "Pnma", "property": "relaxed structure and formation energy", "method": {"name": "r²SCAN+U+rVV10 (U = 2.4 eV on Ni)", "program": "dft", "known_error": "On oxides and halides with a U in our tests, it missed measured formation enthalpies by 0.03 eV per atom and volumes by 2% on average. Its competing phases and elements may have used any of our builds. Put on one zero, their energies agreed within 0.13 meV per atom in nine of ten, but about one magnetic run in fifty ended in another state."}, "notes": ["A learned potential took the relaxation's first steps, and DFT finished it. No distortion of lower symmetry was looked for, except any that an order of spins or orbitals brings, so the crystal may be unstable against one.", "The hull is built from a list of measured and predicted phases of these elements, in the same method. Most of those were relaxed by a learned potential and then loosely by DFT, which in a few left the potential's cell as it was.", "The energies of the metals with a U, and of O₂, F₂ and Cl₂, each have a shift that is fitted to measured formation enthalpies.", "A label such as Br1 counts that element's sites, in the structure's order.", "The formation energy is relative to bcc K, Ni's fitted energy and solid Br₂.", "Its gap is called direct or indirect in the zone of the magnetic cell, which is twice as large as the crystal's primitive cell and folds its bands.", "In our tests on five chlorides and bromides, the gap in r²SCAN with a U was up to 1.5 eV too narrow.", "r²SCAN+U+rVV10 can choose the wrong magnetic order, or give one to a crystal that really has none."], "values": {"formation_energy_eV_per_atom": -1.187, "energy_above_hull_meV_per_atom": 4, "band_gap_eV": 2.5, "gap_is_direct": false, "least_direct_gap_eV": 2.52, "density_g_per_cm3": 4.32, "volume_Å3_per_atom": 25.96, "magnetic_order": "antiferromagnetic", "kind_of_order_is_decided_in_this_method": true, "net_moment_μB_per_formula_unit": 0.0, "dimensions_of_bonding": 3, "is_polar": false, "nearest_neighbours_Å": {"Ni–Br": 2.49, "K–Br": 3.27}, "neighbours": {"K": "9 Br (8 at 3.27 to 3.46 and 1 at 3.92 Å) and 2 K at 3.87 Å", "Ni": "6 Br at 2.49 to 2.62 Å [NiBr₆ octahedron, angles 84 to 97°]", "Br1": "1 Ni at 2.49 Å and 4 K (2 at 3.27 and 2 at 3.28 Å)", "Br2": "2 Ni at 2.59 Å (97° apart) and 3 K (2 at 3.34 and 1 at 3.40 Å)", "Br3": "3 Ni (1 at 2.57 and 2 at 2.62 Å) and 2 K at 3.46 and 3.92 Å"}, "shortest_distances_of_other_pairs_Å": {"Ni–Ni": 3.79}, "lowest_mixture_of_other_formulas": [{"formula": "NiBr2", "space_group": "R-3m", "share_of_atoms": 0.6, "formation_energy_eV_per_atom": -0.666, "structure_is_from": "the Materials Project"}, {"formula": "KBr", "space_group": "Fm-3m", "share_of_atoms": 0.4, "formation_energy_eV_per_atom": -1.979, "structure_is_from": "the Materials Project"}], "energy_above_that_mixture_meV_per_atom": 4}, "structure": {"cell": {"a": 9.067, "b": 3.865, "c": 14.814}, "sites": [["K", "4c", 0.0629, 0.25, 0.1733], ["Ni", "4c", 0.3427, 0.25, 0.9468], ["Br", "4c", 0.2252, 0.25, 0.7949], ["Br", "4c", 0.3237, 0.25, 0.5032], ["Br", "4c", 0.4775, 0.25, 0.0994]], "relaxed_in": "r²SCAN+U+rVV10 (U = 2.4 eV on Ni)", "before_relaxation": {"source": "a guess, made by putting other elements into another crystal's structure, and relaxing or resizing it with learned potentials", "space_group": "Pnma", "cell": {"a": 9.18, "b": 3.88, "c": 14.965}, "sites": [["K", "4c", 0.0615, 0.25, 0.173], ["Ni", "4c", 0.3444, 0.25, 0.9473], ["Br", "4c", 0.2289, 0.25, 0.7968], ["Br", "4c", 0.32, 0.25, 0.5024], ["Br", "4c", 0.4795, 0.25, 0.0973]]}}, "notes_on_the_results": {"notes": ["Through its 6 Br, Ni shares edges with 4 Ni. That count leaves out K.", "Another structure of this formula, one built by analogy with a form of RbNiBr₃, in space group P6_3/mmc, lies 16 meV per atom above the crystal.", "The relaxed crystal is itself among the listed phases, one built by analogy with a form of KMnBr₃.", "Occupations of the d shells' natural orbitals, out of 1 for each spin, with U = 2.4 eV on Ni: Ni, majority 1.00 × 5 and minority 1.00 × 3, 0.21, 0.18."]}, "run_times": {"relaxation_and_ground_state": ["The learned potential PET-OMat, first guess at the structure, which DFT may not use (20 atoms): 10 s on 4 vCPUs (AMD EPYC).", "r²SCAN+U+rVV10 single point, 6 runs (20 atoms): from 14 s (20 k-points, light settings) to 46 s (20 k-points, spin-polarised) on 4 vCPUs (Intel Xeon), summing to 2.9 min.", "r²SCAN+U+rVV10 single point, 11 runs (spin-polarised): from 9 s (40 atoms, 10 k-points, light settings) to 36 s (20 atoms, 80 k-points) on 16 vCPUs, summing to 3.5 min.", "r²SCAN+U+rVV10 relaxation (20 atoms, 20 k-points, spin-polarised, 5 steps): 12 s on 16 vCPUs (AMD EPYC).", "r²SCAN+U+rVV10 single point with band energies, 3 runs (40 atoms, 40 k-points, spin-polarised): from 82 s (bands at 23 k-points) to 3.7 min (bands at 30 k-points) on 16 vCPUs, summing to 7.1 min.", "Together these used 3.1 vCPU-hours."]}}